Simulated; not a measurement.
{"formula": "Y(BH4)3", "space_group": "Fm-3c", "property": "point defect", "of": {"defect": "H vacancy"}, "method": {"name": "r²SCAN supercell at one k-point, searched from several starting structures in PBEsol, corrected for its size, and set against HSE06's band edges", "program": "VASP 6.6.1, with our DFT code for the band edges and the permittivity, and pydefect 0.10.1 for the correction", "known_error": "Seven anion vacancies' levels were 0.6 eV from measured ones on average; formation energies were 0.5 eV off for Schottky and Frenkel pairs, nearly all in halides, and a like calculation of neutral oxygen vacancies was 0.8 eV off."}, "notes": ["Charges from +1 to −1 were calculated, in a supercell of 128 atoms whose images lie 11.0 Å apart. There, at one mean-value k-point, away from Γ, VASP relaxed six defect structures with PBEsol, and then, with r²SCAN, the best at each charge that the defect held. A relaxation stops, often at its first step in the second functional, once it is predicted to gain under 4 meV more in the first or 8 meV in the second, and that gain is counted. One that runs out of steps may have up to 50 meV left. The size correction (after Kumagai and Oba) uses a static permittivity of 5.0.", "The remaining notes are on the crystal's structure and ground state.", "The gap in r²SCAN is typically 20 to 30% too narrow, by our tests."], "caution": "Some of these results are doubtful; see the notes after them.", "values": {"host_band_gap_eV": 5.89, "stable_charges": [1, 0, -1], "transition_levels": [{"charges": "+1/0", "above_valence_band_eV": 3.84, "below_conduction_band_eV": 2.05}, {"charges": "0/-1", "above_valence_band_eV": 5.38, "below_conduction_band_eV": 0.51}], "formation_energy_with_fermi_level_at_valence_band_top_eV": {"+1": -2.2, "0": 1.64, "-1": 7.03}, "formation_energy_with_fermi_level_in_mid_gap_eV": 0.75, "growth_for_these_energies": {"chemical_potentials_from_elements_at_0_K_eV": {"H": -0.19}, "in_equilibrium_with": ["solid YH₃ from the Materials Project", "solid YB₄ from the Materials Project"]}, "unpaired_electrons": {"+1": 0, "0": 1, "-1": 0}, "capture_of_a_carrier": {"charge_before": 0, "captures": "hole", "zero_phonon_line_eV": 3.84, "relaxation_energy_eV": 1.99, "mean_phonon_energy_meV": 64, "huang_rhys_factor": null, "classical_barrier_to_nonradiative_capture_eV": 0.43, "emission_peak_if_radiative_eV": 1.85, "emission_width_at_300_K_eV": 0.91}}, "structure": {"cell": {"a": 10.993}, "sites": [["Y", "8b", 0, 0, 0], ["B", "24c", 0.25, 0, 0], ["H", "96i", 0, 0.0927, 0.1886]], "relaxed_in": "r²SCAN", "starting_structure": "a calculated one from the Open Quantum Materials Database"}, "ground_state": {"method": "r²SCAN", "program": "our DFT code", "energy_above_hull_meV_per_atom": 0, "magnetic_order": "none"}, "notes_on_the_results": {"notes": ["Aligned by the mean electrostatic potential, HSE06's valence-band top lies 0.54 eV below r²SCAN's, and its conduction-band bottom 0.28 eV above r²SCAN's, whose gap is 5.07 eV with the supercell's settings. Unless it is said below, a deep level stays put while those edges move, so its depth changes by that edge's shift.", "At a charge of +1, one B atom nearby moves 1.4 Å away from the site, and then has 4 H at 1.20 to 1.29 Å. At a charge of 0, with one unpaired electron and 57% of the atoms' spin on one B, its nearest B (at first 1.22 Å away) moves about 0.1 Å outwards. At a charge of −1, its nearest B (at first 1.22 Å away) moves about 0.1 Å inwards.", "By these energies the crystal can't form from H₂ at 1000 K and 1 bar (−0.71 eV for H), so the growth that needs the least of that gas is taken, whether or not it is the best.", "At a charge of 0 the defect can capture a hole from the valence-band top, which frees 3.84 eV. The atoms then move, by 6.4 amu^½ Å in mass-weighted distance, and give 1.99 eV to phonons, so the emission peaks at 1.85 eV. Of that relaxation, 0.28 eV is the correction for the cell's size, mostly for the ions' polarisation beyond it. The motion and its forces are only those within the cell. By the forces that set off that motion, the phonons' mean energy is 64 meV, and so the Huang–Rhys factor is 31. That makes the band 0.84 eV wide at half its height in the cold, and 0.91 eV at 300 K. The two states' parabolas cross 0.43 eV up, which is the classical barrier to capture without light. Any error in HSE06's gap passes into these energies. Stiff modes rule the phonons' mean energy, and far softer ones the atoms' motion, so that Huang–Rhys factor can't be trusted. The hole is taken from its band's edge, though by this method it first traps itself in this crystal, by 0.84 eV, which would lower the zero-phonon line by as much. In our tests in GaN, this method's emission peaks were 0.15 to 0.9 eV too low.", "With the Fermi level less than 2.20 eV above the valence-band top its energy is below zero, so it would form until it had pushed the Fermi level back.", "Only the nearest neighbours are listed, so longer bonds may be left out. HSE06 often makes so wide a gap too narrow, by a few tenths of an eV or, in the widest, by over 2 eV, so levels may lie further from one edge or both than is given, and one just inside the true gap may be missed. The edges' error also passes into the formation energies of charged states, and of those with a shallow or localised carrier."]}, "run_times": {"this_property": ["Our DFT code, r²SCAN single point (32 atoms, 3×3×3 k-mesh): 4 s on 4 vCPUs (AMD EPYC).", "Our DFT code, HSE06 single point (32 atoms, 16 k-points): 14 s on 16 vCPUs (Intel Xeon).", "Our DFT code, r²SCAN single point with band energies (32 atoms, 4×4×4 k-mesh, bands at 4 k-points): 4 s on 4 vCPUs (AMD EPYC).", "Our DFT code, r²SCAN DFPT Γ-point phonons, permittivity and Born charges with their ground state (32 atoms, 3×3×3 k-mesh, further k-points of its own for the field's response): 15 s on 16 vCPUs (AMD EPYC).", "pydefect, finite-size charge corrections, 7 runs: 2 to 3 s each on 4 vCPUs (AMD EPYC), summing to 15 s.", "Its runs, timed or not, include those on the perfect crystal, and any on an element, but not those behind its hull of competing phases."]}}